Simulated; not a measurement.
{"formula": "Cs2BO2(OH)", "space_group": "Pnma", "property": "electric field gradients and quadrupole couplings", "method": {"name": "r²SCAN", "program": "dft", "known_error": "In our tests on 74 crystals, 83 quadrupole couplings of various elements lay typically 10% from the measured ones, and within 25% four times in five, though small ones can be far off."}, "notes": ["The gradients are for atoms at rest. Vzz is the tensor's principal value of largest size. A coupling is the size of eQVzz/h, for the isotope's tabulated quadrupole moment Q (Stone, IAEA, INDC(NDS)-0833, 2021). A site's number counts its element's sites in the structure's order.", "Our tests had no ²H. Where water or a CH₃, NH₃ or NH₄ group turns, a measured coupling is an average, and can be far smaller.", "The remaining notes are on the crystal's structure and ground state.", "The gap in r²SCAN is typically 20 to 30% too narrow, by our tests."], "structure": {"cell": {"a": 9.633, "b": 4.716, "c": 11.539}, "sites": [["Cs", "4c", 0.0707, 0.25, 0.1173], ["Cs", "4c", 0.1648, 0.25, 0.441], ["H", "4c", 0.4418, 0.25, 0.769], ["B", "4c", 0.1556, 0.25, 0.7575], ["O", "4c", 0.0295, 0.25, 0.6859], ["O", "4c", 0.1405, 0.25, 0.874], ["O", "4c", 0.2762, 0.25, 0.6972]], "relaxed_in": "r²SCAN", "starting_structure": "a guess, made by putting other elements into another crystal's structure, and relaxing or resizing it with learned potentials"}, "values": {"sites": {"Cs1": {"Vzz_1e21_V_per_m2": -11.1, "asymmetry": 0.09, "isotope": "133Cs", "quadrupole_coupling_size_MHz": 0.919, "highest_NQR_line_MHz": 0.197}, "Cs2": {"Vzz_1e21_V_per_m2": 4.79, "asymmetry": 0.23, "isotope": "133Cs", "quadrupole_coupling_size_MHz": 0.397, "highest_NQR_line_MHz": 0.085}, "H": {"Vzz_1e21_V_per_m2": 2.89, "asymmetry": 0.04, "isotope": "2H", "quadrupole_coupling_size_MHz": 0.2, "highest_NQR_line_MHz": 0.152}, "B": {"Vzz_1e21_V_per_m2": 2.45, "asymmetry": 0.75, "Vzz_axis": "along b", "isotope": "11B", "quadrupole_coupling_size_MHz": 2.41, "highest_NQR_line_MHz": 1.31}, "O1": {"Vzz_1e21_V_per_m2": 10.2, "asymmetry": 0.34, "isotope": "17O", "quadrupole_coupling_size_MHz": 6.29, "highest_NQR_line_MHz": 1.85}, "O2": {"Vzz_1e21_V_per_m2": -6.38, "asymmetry": 0.38, "isotope": "17O", "quadrupole_coupling_size_MHz": 3.95, "highest_NQR_line_MHz": 1.15}, "O3": {"Vzz_1e21_V_per_m2": -5.36, "asymmetry": 0.6, "isotope": "17O", "quadrupole_coupling_size_MHz": 3.32, "highest_NQR_line_MHz": 0.938}}}, "ground_state": {"method": "r²SCAN", "program": "dft", "energy_above_hull_meV_per_atom": 0, "magnetic_order": "none"}, "notes_on_the_results": {"notes": ["By Löwdin's projections, B's p orbital along the axis of Vzz holds 0.57 electrons, and the two across it 0.64 each on average. These counts move charge from anions to cations, so they compare only between sites with like neighbours, and to about 0.03 electron. In our tests an imbalance of under 0.2 electron followed the gradient poorly."]}, "run_times": {"this_property": ["r²SCAN single point with electric field gradients (28 atoms, 72 k-points): 9 s on 16 vCPUs (Intel Xeon).", "r²SCAN single point (28 atoms, 72 k-points): 18 s on 16 vCPUs (Intel Xeon).", "Together these used 7.2 vCPU-minutes."]}}